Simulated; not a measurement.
{"formula": "YScCu4", "space_group": "Immm", "property": "relaxed structure and formation energy", "method": {"name": "r²SCAN", "program": "dft", "known_error": "On alloys and other crystals with few anions or none in our tests, it missed measured formation enthalpies by 0.05 eV per atom and volumes by 1.5% on average. Its competing phases and elements may have used any of our builds. Put on one zero, their energies agreed within 0.13 meV per atom in nine of ten, but about one magnetic run in fifty ended in another state."}, "notes": ["A learned potential took the relaxation's first steps, and DFT finished it. No distortion of lower symmetry was looked for, except any that an order of spins or orbitals brings, so the crystal may be unstable against one.", "The hull is built from a list of measured and predicted phases of these elements, in the same method. Most of those were relaxed by a learned potential and then loosely by DFT, which in a few left the potential's cell as it was.", "In our tests the cohesive energies of 22 transition metals missed by 0.4 eV per atom on average, and a compound carries its elements' errors in proportion.", "The states at the Fermi level are averaged over about 0.1 eV.", "The formation energy is relative to hcp Y (ferromagnetic in r²SCAN, unlike the real metal; the moments lower that metal by about 40 meV per Y atom), hcp Sc (ferromagnetic in r²SCAN, unlike the real metal; the moments lower that metal by about 40 meV per Sc atom) and fcc Cu.", "Our list of phases has no other structure of this formula, so none was compared."], "structure": {"cell": {"a": 4.108, "b": 6.729, "c": 7.322}, "sites": [["Y", "2a", 0, 0, 0], ["Sc", "2d", 0.5, 0, 0.5], ["Cu", "8l", 0, 0.2337, 0.335]], "relaxed_in": "r²SCAN", "before_relaxation": {"source": "a calculated one from the Alexandria database", "space_group": "Immm", "cell": {"a": 4.187, "b": 6.676, "c": 7.396}, "sites": [["Y", "2a", 0, 0, 0], ["Sc", "2d", 0.5, 0, 0.5], ["Cu", "8l", 0, 0.2341, 0.3349]]}}, "values": {"formation_energy_eV_per_atom": -0.195, "energy_above_hull_meV_per_atom": 49, "cohesive_energy_eV_per_atom": 4.15, "band_gap_eV": 0.0, "states_at_fermi_level_per_eV_per_atom": 0.57, "unenhanced_sommerfeld_coefficient_mJ_per_K2_per_mol_of_atoms": 1.34, "density_g_per_cm3": 6.37, "volume_Å3_per_atom": 16.87, "magnetic_order": "none", "dimensions_of_bonding": 3, "is_polar": false, "nearest_neighbours_Å": {"Cu–Cu": 2.41, "Sc–Cu": 2.86, "Y–Cu": 2.91}, "neighbours": {"Y": "12 Cu (4 at 2.91 and 8 at 2.98 Å) and 2 Sc at 3.36 Å", "Sc": "12 Cu (8 at 2.86 and 4 at 3.04 Å) and 2 Y at 3.36 Å", "Cu": "3 Cu (2 at 2.41 and 1 at 2.42 Å), 3 Sc (2 at 2.86 and 1 at 3.04 Å) and 3 Y (1 at 2.91 and 2 at 2.98 Å)"}, "lowest_mixture_of_other_formulas": [{"formula": "ScCu2", "space_group": "I4/mmm", "share_of_atoms": 0.5, "formation_energy_eV_per_atom": -0.245, "structure_is_from": "the Materials Project"}, {"formula": "YCu2", "space_group": "Imma", "share_of_atoms": 0.5, "formation_energy_eV_per_atom": -0.244, "structure_is_from": "the Materials Project"}], "energy_above_that_mixture_meV_per_atom": 49}, "notes_on_the_results": {"notes": ["No lower state came from starting with parallel or opposed spins."]}, "run_times": {"relaxation_and_ground_state": ["The learned potential PET-MAD, first guess at the structure, which DFT may not use (6 atoms): 11 s on 4 vCPUs (Intel Xeon).", "r²SCAN single point, 7 runs: from 4 s (6 atoms, 360 k-points, light settings) to 29 s (12 atoms, 180 k-points, spin-polarised, light settings) on 4 vCPUs (AMD EPYC), summing to 93 s.", "r²SCAN single point, 3 runs (12 atoms, 180 k-points, spin-polarised, light settings): 11 to 13 s each on 16 vCPUs (AMD EPYC), summing to 37 s.", "r²SCAN relaxation (6 atoms, 360 k-points, 6 steps): 21 s on 4 vCPUs (AMD EPYC).", "r²SCAN relaxation (6 atoms, 1,008 k-points, 6 steps): 18 s on 16 vCPUs (Intel Xeon).", "r²SCAN single point with band energies (6 atoms, 500 k-points, bands at 356 k-points): 9 s on 16 vCPUs (AMD EPYC).", "Together these used 25 vCPU-minutes."]}}